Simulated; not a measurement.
{"formula": "Hf3N4", "space_group": "C2/m", "property": "point defect", "of": {"defect": "Nb on Hf's site", "site": ["Hf", "4i", 0.2272, 0, 0.7262]}, "method": {"name": "r²SCAN supercell at one k-point, searched from several starting structures in PBEsol, relaxed in VASP, given its energies by single points in our DFT code, corrected for its size, and set against HSE06's band edges", "program": "VASP 6.6.1 for the supercells' structures, with our DFT code for their energies, our DFT code for the band edges and the permittivity, and pydefect 0.10.1 for the correction", "known_error": "Twenty donors' levels were 0.15 eV from measured ones on average, but the seven deeper than 0.1 eV were 0.4 off and the worst 1.4; formation energies were 0.5 eV off for Schottky and Frenkel pairs, nearly all in halides, and a like calculation of neutral oxygen vacancies was 0.8 eV off. All those tests but the oxygen vacancies' had VASP's energies for the supercells, and not our DFT code's. The cells weren't relaxed again in our DFT code, which would usually change the energies only slightly."}, "notes": ["Charges from +1 to −1 were calculated, in a supercell of 63 atoms whose images lie 9.6 Å apart. There, at one mean-value k-point, away from Γ, VASP relaxed eleven defect structures with PBEsol, and then, with r²SCAN, the best at each charge that the defect held. A relaxation stops, often at its first step in the second functional, once it is predicted to gain under 4 meV more in the first or 8 meV in the second, and that gain is counted. One that runs out of steps may have up to 50 meV left. The size correction (after Kumagai and Oba) uses a static permittivity of 31 to 64 by axis. Of two sites it is on the one that is lowest at a charge of +1, by 0.29 eV in PBEsol. Its other charges were started only there, and on another site its levels may differ.", "Only the nearest neighbours are listed, so longer bonds may be left out.", "The remaining notes are on the crystal's structure and ground state.", "The gap in r²SCAN is typically 20 to 30% too narrow, by our tests."], "caution": "Some of these results are doubtful; see the notes after them.", "values": {"host_band_gap_eV": 1.89, "stable_charges": [1, 0], "further_charges_may_be_stable": true, "transition_levels": [{"charges": "+1/0", "above_valence_band_eV": 1.88, "below_conduction_band_eV": 0.0, "kind": "shallow donor"}], "formation_energy_with_fermi_level_at_valence_band_top_eV": {"+1": -1.36, "0": 0.52}, "formation_energy_with_fermi_level_in_mid_gap_eV": -0.42, "growth_for_these_energies": {"favours_the_defect": "most", "chemical_potentials_from_elements_at_0_K_eV": {"Nb": -1.63, "Hf": -3.0}, "in_equilibrium_with": ["N₂ gas at 1000 K and 1 bar", "solid NbN from the Materials Project"]}}, "structure": {"cell": {"a": 10.579, "b": 3.201, "c": 5.631, "beta": 105.48}, "sites": [["Hf", "2a", 0, 0, 0], ["Hf", "4i", 0.2272, 0, 0.7262], ["N", "4i", 0.1547, 0, 0.3401], ["N", "4i", 0.3799, 0, 0.1098]], "relaxed_in": "r²SCAN", "starting_structure": "a calculated one from the Open Quantum Materials Database"}, "ground_state": {"method": "r²SCAN", "program": "our DFT code", "energy_above_hull_meV_per_atom": 0, "magnetic_order": "none"}, "notes_on_the_results": {"notes": ["Aligned by the mean electrostatic potential, HSE06's valence-band top lies 0.43 eV below r²SCAN's, and its conduction-band bottom 0.12 eV above r²SCAN's, whose gap is 1.33 eV with the supercell's settings. These values leave out spin–orbit coupling, which hardly changes the ground state's gap. Unless it is said below, a deep level stays put while those edges move, so its depth changes by that edge's shift.", "The formation energies and levels are from single points in our DFT code with r²SCAN, at the same k-point, on the structures that VASP relaxed: the perfect cell's and the defect's at charges of +1, 0 and −1. The elements' energies are our DFT code's too, as the chemical potentials are. The structures, the spins, the orbitals that decide which states count and the band masses are VASP's. So are r²SCAN's own gap and band edges above.", "The level (+1/0) is shallow: no deeper state of its electron was found by a search that began in PBEsol, and a hydrogen-like model with a calculated band mass of 0.55 free-electron masses binds it by under 0.01 eV.", "At a charge of +1, it has 6 N at 1.98 to 2.38 Å, where Hf had 6 N at 2.10 to 2.33 Å.", "Where Nb has a partly filled d or f shell, its levels are less sure, since r²SCAN misplaces such a shell. At a charge of −1 the extra electrons spread widely from each of the search's usual starting structures that settled in PBEsol, whose conduction band lies too low. So four distorted starting structures were relaxed again at a k-point where that band lies 0.56 eV higher. None gave a settled structure with those electrons localised in the gap. A DX centre isn't ruled out.", "With the Fermi level at the valence-band top, the formation energy is 2.63 eV at a charge of −1. By these runs that charge is never stable, and in a larger cell the defect may not keep it.", "N₂ is taken as no richer than at 1000 K and 1 bar, and all else is at 0 K. With the Fermi level less than 1.36 eV above the valence-band top its energy is below zero, so it would form until it had pushed the Fermi level back."]}, "run_times": {"this_property": ["Our DFT code, r²SCAN single point (7 atoms, 108 k-points): 7 s on 4 vCPUs (Intel Xeon).", "Our DFT code, HSE06 single point with band energies (7 atoms, 196 k-points, bands at 4 k-points): 2.3 min on 16 vCPUs (Intel Xeon).", "Our DFT code, r²SCAN single point with band energies (7 atoms, 225 k-points, bands at 4 k-points): 10 s on 4 vCPUs (Intel Xeon).", "Our DFT code, r²SCAN DFPT Γ-point phonons, permittivity and Born charges with their ground state (7 atoms, 240 k-points, further k-points of its own for the field's response): 59 s on 16 vCPUs (AMD EPYC).", "pydefect, finite-size charge corrections, 11 runs: 2 to 4 s each on 4 vCPUs (Intel Xeon), summing to 35 s.", "Our DFT code, r²SCAN single point, 4 runs (63 atoms, 1 k-point): from 30 s (charged cell) to 63 s (spin-polarised) on 4 vCPUs (Intel Xeon), summing to 3.5 min.", "Its runs, timed or not, include those on the perfect crystal, and any on an element, but not those behind its hull of competing phases."]}}